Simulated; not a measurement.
{"step": "(MeCp)* → cyclo[C(CH2)CHCHCHCH]* + H*", "abbreviations": {"MeCp": "methylcyclopentadienyl, C6H7"}, "face": "HfSi(210)", "about": "Part of a network of reactions for the thermal atomic layer deposition of HfSi on itself. The slab was cut from the crystal at rev-vdW-DF2's lattice (a = 6.878, b = 3.778, c = 5.234 Å), and is 6.0 Å thick, with its lowest 42% of atoms held and Si outermost. In rev-vdW-DF2 it had the lowest surface energy of 39 endings of 9 low-index faces that aren't polar, each in its smallest cell, at chemical potentials midway between those of the film's equilibria with its two neighbouring solids. In rev-vdW-DF2's tests of this slab with Cl, CO and an adatom, a finer k-mesh than the energies' moved an energy of adsorption by up to 0.004 eV (0.2%), a wider cell (where the site was the same) by 0.009 eV (0.5%), and more held layers by 0.07 eV (4.1%), where the percentages are of those energies' mean size.", "method": "Plane-wave PAW DFT in our DFT code. rev-vdW-DF2 made the structures and vibrations, from starts that learned potentials proposed, and r²SCAN+rVV10, optB88-vdW and RPBE are single points on those structures. optB88-vdW is close kin to rev-vdW-DF2, so their agreement shows little, and RPBE has no dispersion, so it binds large fragments too weakly. A star marks what is adsorbed. Each fragment is alone in its cell on a clean face, where a film that grows is crowded and rough. Energies are electronic, with no zero-point energy unless they say so. The slab is Hf24Si24, with its lowest 20 atoms held, in a cell of 1.07 nm² by 22.5 Å, with a dipole correction. Its k-mesh is 2×2 shifted for structures and 3×3 for energies, which are extrapolated from a Gaussian smearing of 0.2 eV. Each energy had a search for lower electronic states. rev-vdW-DF2's also tested for a magnet, and the other methods have spin only where it found one. Wavenumbers are with the slab held still, so by the reduced mass the stretch of a bond to one of its atoms is too low, by up to about half where that atom is much the lighter. Reactants and products are each at their lowest found, and apart, from runs that aren't among those timed here. Atoms count as bonded within 1.22 times the sum of their covalent radii plus 0.1 Å, and hollows of different stacking aren't told apart.", "search": "The learned potential PET-MAD began 18 scans and 40 guesses with the bonds half made, and refined the lowest, which it also tried at 24 other places. Another learned potential climbed from 32 copies of the lowest tops. DFT tried 4 of the lowest paths, and a lower one may exist. Moves between sites and conformers are taken to be faster than the step. One calculator jumped between all these structures, which is the likely cause of any warning on its trajectory's energy.", "known_errors": ["Against 15 barriers of small molecules on Ru, Rh, Ir and NiAl, derived from measurements (three are those of functionals that match molecular beams, one of them RPBE), the mean absolute error was 0.41 eV (46% of the mean size) in rev-vdW-DF2, 0.50 (55%) in r²SCAN+rVV10, 0.35 (39%) in optB88-vdW and 0.16 (18%) in RPBE. On average rev-vdW-DF2 put the 7 from the gas 0.56 eV (77%) too low, the 5 splittings on the surface 0.29 eV (31%) too low and the 3 recombinations 0.28 eV (22%) too high. In rev-vdW-DF2, 29 differences between them of over 0.2 eV (0.87 on average) were 58% off, and 86% had the right sign. So rev-vdW-DF2 missed our pass mark (0.2 eV and 25%, with differences under 50% off and 85% right in sign). RPBE met it. Trends between faces are barely tested. No measured case had a halogen, a precursor or a large ligand, or was on Mo or a silicide.", "A random 162 steps were searched again on PET-MAD alone, about three times as hard and from another seed. In rev-vdW-DF2 its top was over 0.1 eV lower (about 14% of a typical barrier) in 24, and that much higher in 11. Only 10 of the lower ones were converged saddles that lead to the products, and those were at most 0.5 eV lower.", "As a test of the program alone, VASP made r²SCAN+rVV10 single points on the same structures for 1099 steps of smaller fragments without spin. Its barriers differed from our DFT code's by a mean 0.004 eV (0.6% of their mean size), and by at most 0.03."], "outcome": "The top is a saddle that was converged on DFT's forces, with a negative curvature along its mode. DFT relaxations from its two sides gave the structures before and after it. Those could stop at 0.05 eV/Å, so either may be a shelf and no true minimum.", "top_above_the_reactants_eV": {"rev-vdW-DF2": 1.03, "r²SCAN+rVV10": 1.1, "optB88-vdW": 1.11, "RPBE": 1.3, "range": "0.27 eV, 24% of their mean size (0.08 eV without RPBE)"}, "reaction_energy_eV": {"rev-vdW-DF2": 0.27, "r²SCAN+rVV10": 0.28, "optB88-vdW": 0.34, "RPBE": 0.5, "range": "0.23 eV, 66% of their mean size (0.07 eV without RPBE)", "signs": "agree"}, "rates": {"about": "By transition-state theory, at kT/h over the highest in free energy of the top and the two sides, with no tunnelling, diffusion or count of equivalent paths. Where two fragments meet, a constant is per site, and is to be multiplied by both coverages. The adsorbate's atoms vibrate harmonically on a rigid slab, with imaginary modes and those under 50 cm⁻¹ raised to that, which understates the entropy of what is loosely bound.", "°C": [200, 300, 400], "forward": {"rev-vdW-DF2_zero_point_change_to_the_top_eV": -0.17, "rev-vdW-DF2_prefactor_over_the_top_at_300_°C_per_s": "1.1e+12", "log10_rate_constant_per_s": {"rev-vdW-DF2": [2.9, 4.5, 5.7], "r²SCAN+rVV10": [2.1, 3.9, 5.1], "optB88-vdW": [2.0, 3.8, 5.1], "RPBE": [0.0, 2.1, 3.7], "range": [2.9, 2.4, 2.0], "range_without_RPBE": [0.9, 0.7, 0.6]}}, "backward": {"rev-vdW-DF2_zero_point_change_to_the_top_eV": -0.05, "rev-vdW-DF2_prefactor_over_the_top_at_300_°C_per_s": "1.0e+13", "log10_rate_constant_per_s": {"rev-vdW-DF2": [5.5, 6.8, 7.8], "r²SCAN+rVV10": [4.8, 6.3, 7.3], "optB88-vdW": [5.3, 6.7, 7.7], "RPBE": [5.0, 6.5, 7.5], "range": [0.7, 0.5, 0.5], "range_without_RPBE": [0.7, 0.5, 0.5]}}}, "in_rev-vdW-DF2": {"apart": {"(MeCp)*": "C to 1 Hf (×5)", "cyclo[C(CH2)CHCHCHCH]*": "C to 1 Si; C to 1 Hf (×5)", "H*": "H to 2 Hf"}, "along_the_path": {"before": {"eV_against_the_top_on_the_structures_mesh": -0.99, "parting_C1–H3_Å": 1.1, "bonded": "C to 1 Hf (×5)"}, "top": {"eV_against_the_top_on_the_structures_mesh": 0.0, "parting_C1–H3_Å": 1.7, "bonded": "C to 1 Hf (×6); H to 2 Hf"}, "after": {"eV_against_the_top_on_the_structures_mesh": -0.28, "parting_C1–H3_Å": 2.37, "bonded": "C to 1 Hf (×6); H to 2 Hf"}}, "at_the_top": {"bonds_to_the_slab_Å": {"C1–Hf(s)": [2.69], "H3–Hf(s)": [1.97, 2.34], "C5–Hf(s)": [2.57], "C6–Hf(s)": [2.5], "C8–Hf(s)": [2.47], "C10–Hf(s)": [2.51], "C12–Hf(s)": [2.53]}, "own_bonds_Å": {"C1–C5": 1.46, "C5–C6": 1.44, "C6–C8": 1.43, "C8–C10": 1.42, "C5–C12": 1.44, "C10–C12": 1.42}, "bader_charge_e": -1.04, "bader_charges_e": {"C1": -0.2, "C5": -0.11, "C6": -0.18, "C8": -0.17, "C10": -0.15, "C12": -0.16}, "work_function_eV": {"clean": 4.4, "with_it": 4.11}, "d_band_centre_of_the_bonded_atoms_when_clean_eV": 1.4, "largest_move_of_a_slab_atom_Å": 0.52, "wavenumbers_cm-1": "953i 87 110 134 236 267 283 335 381 559 580 625 671 696 766 790 825 833 865 912 943 1008 1024 1037 1049 1218 1230 1318 1361 1391 1395 1445 1482 2994 3066 3126 3136 3144 3154", "structure_Å": "C1 0.00 0.00 1.93; H2 0.35 -1.03 2.07; H3 -1.07 0.54 0.73; H4 -0.89 0.18 2.54; C5 1.04 1.01 2.10; C6 0.85 2.43 2.25; H7 -0.11 2.93 2.40; C8 2.12 3.06 2.39; H9 2.30 4.11 2.59; C10 3.11 2.03 2.34; H11 4.18 2.17 2.49; C12 2.46 0.80 2.12; H13 2.94 -0.17 2.07; Hf(s) -0.06 -0.27 -0.75; Hf(s) -3.02 1.11 -0.44; Hf(s) 2.05 2.22 0.07"}}, "run_times": ["a search for a fragment's poses with the learned potential PET-MAD (61 atoms): 464 s on 16 vCPUs (AMD EPYC).", "a search for a step's saddles with the learned potential PET-MAD (61 atoms): 459 s on 16 vCPUs (AMD EPYC).", "rev-vdW-DF2 search for a saddle and its ends in our DFT code, with the learned potential PET-MAD choosing the steps, 2 runs (61 atoms): 347 to 410 s each on 16 vCPUs (AMD EPYC, Intel Xeon).", "rev-vdW-DF2 relaxation of a slab in our DFT code (48 atoms): 69 s on 16 vCPUs (Intel Xeon).", "rev-vdW-DF2 single point on a slab in our DFT code, with a search for lower electronic states, 3 runs (48 to 61 atoms): 25 to 248 s each on 16 vCPUs (AMD EPYC, Intel Xeon).", "r²SCAN+rVV10 single point on a slab in our DFT code, with a search for lower electronic states, 2 runs (48 to 61 atoms): 90 to 215 s each on 16 vCPUs (AMD EPYC, Intel Xeon).", "optB88-vdW single point on a slab in our DFT code, with a search for lower electronic states, 2 runs (48 to 61 atoms): 50 to 83 s each on 16 vCPUs (AMD EPYC, Intel Xeon).", "RPBE single point on a slab in our DFT code, with a search for lower electronic states, 2 runs (48 to 61 atoms): 24 to 41 s each on 16 vCPUs (AMD EPYC).", "searches for saddles and their ends with a learned potential, and not DFT (61 atoms): 24 s on one shared H100.", "rev-vdW-DF2 force constants of an adsorbate by finite differences in our DFT code, 3 runs (61 atoms): 510 to 557 s each on 16 vCPUs (AMD EPYC, Intel Xeon)."]}